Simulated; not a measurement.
{"formula": "Hg7P4Br6", "space_group": "P2_1/c", "property": "orbital make-up of the electronic states", "method": {"name": "r²SCAN+rVV10, with Löwdin's projections of the states", "program": "our DFT code", "known_error": "In our tests on 61 crystals, our DFT code and VASP agreed within 0.05 eV on a centre and 1 point on a share nine times in ten, but another choice of orbitals often changes a share by 10 to 60% of itself, and typically moves a centre by 0.1 eV, or by 0.3 for an early metal's d and 0.7 for a metal's p."}, "notes": ["Our DFT code projects the states on free atoms' orbitals, made orthogonal by Löwdin's method, and our own script averages over energy, so counts and shares are approximate.", "A shell's centre is the mean energy of the middle 80% of its filled states, over all its element's atoms, and its marks are the means around their 10% and 90% points. Its count includes its share of the bonds, so a formally empty shell has one too.", "Energies are from the valence-band top, and states are counted down to −17 eV. A shell may have gaps between its marks, so its centre is a mean and needn't be a level. Weight in a distant band can pull a mark far out, and the centre too.", "The shares of the highest filled and the lowest empty state are means over any states that are degenerate with them. Those within 0.3 eV can differ, since a flatter band nearby can outweigh that state.", "These states are calculated without spin–orbit coupling, which would split Br 4p and Hg 5d.", "The remaining notes are on the crystal's structure and ground state.", "The gap in r²SCAN+rVV10 is typically 20 to 30% too narrow, by our tests."], "caution": "Some of these results are doubtful; see the notes after them.", "structure": {"cell": {"a": 6.066, "b": 19.859, "c": 7.593, "beta": 104.43}, "sites": [["Hg", "2a", 0, 0, 0], ["Hg", "4e", 0.0897, 0.2347, 0.1842], ["Hg", "4e", 0.226, 0.5853, 0.9883], ["Hg", "4e", 0.4939, 0.6373, 0.5812], ["P", "4e", 0.1244, 0.1775, 0.9115], ["P", "4e", 0.1452, 0.6021, 0.6633], ["Br", "4e", 0.1863, 0.11, 0.4197], ["Br", "4e", 0.3613, 0.712, 0.1999], ["Br", "4e", 0.4012, 0.5194, 0.2803]], "relaxed_in": "r²SCAN+rVV10", "starting_structure": "a calculated one from the Materials Project"}, "values": {"filled_shells": {"Hg 5d": {"electrons_per_atom": 9.9, "centre_eV": -6.12, "lower_mark_eV": -7.0, "upper_mark_eV": -5.2}, "P 3p": {"electrons_per_atom": 3.8, "centre_eV": null, "lower_mark_eV": null, "upper_mark_eV": -0.5}, "Br 4p": {"electrons_per_atom": 5.7, "centre_eV": -1.49, "lower_mark_eV": -4.1, "upper_mark_eV": -0.4}}, "shares_within_0.3_eV_of_the_valence_band_top_percent": {"Br 4p": 58, "P 3p": 28, "Hg 5d": 5, "the rest": 8}, "shares_within_0.3_eV_of_the_conduction_band_bottom_percent": {"P 3p": 19, "Br 4p": 9, "Hg 5d": 3, "the rest": 68}, "shares_of_the_highest_filled_state_percent": {"P 3p": 52, "Br 4p": 37, "Hg 5d": 4, "the rest": 7}, "shares_of_the_lowest_empty_state_percent": {"P 3p": 18, "Br 4p": 8, "Hg 5d": 3, "the rest": 71}}, "ground_state": {"method": "r²SCAN+rVV10", "program": "our DFT code", "energy_above_hull_meV_per_atom": 0, "magnetic_order": "none"}, "notes_on_the_results": {"notes": ["Part of P 3p lies far down, among the s bands, which pull its lower mark down to −7.7 eV, and can pull its centre too, which comes out at −3.29 eV, so neither is given as a value.", "The rest of the states lies in shells that aren't named, such as most elements' outer s, or in no orbital, as between the atoms. At the conduction-band bottom it is so large that the named shells are a poor description. Most metals' empty p shells aren't projected on, so their neighbours' counts and shares take in part of that weight."]}, "run_times": {"this_property": ["Our DFT code, r²SCAN+rVV10 single point with density of states (34 atoms, 60 k-points, 240-point k-mesh for the density of states): 2.7 min on 16 vCPUs (AMD EPYC)."]}}